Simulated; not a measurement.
{"formula": "Ag3RuO4", "space_group": "P4_122", "property": "effective masses", "method": {"name": "r²SCAN without spin–orbit coupling or phonons, as the bare bands' conductivity masses, averaged over each edge's carriers at 300 K", "program": "The DFT code and BoltzTraP2 26.3.1", "known_error": "We have no test on magnets or on bands as narrow as its holes', whose masses depend strongly on the functional, and whose real carriers often hop as small polarons."}, "notes": ["A carrier's mass is the harmonic mean over directions.", "The distance to the next band is the least at one k-point, among the states within 0.1 eV of the edge.", "The moments are held in their order, which a real crystal may have lost at 300 K. Another order, even of nearly the same energy, can halve or double a heavy mass.", "The remaining notes are on the crystal's structure and ground state.", "r²SCAN can choose the wrong magnetic order, or give one to a crystal that really has none."], "caution": "Some of these results are doubtful; see the notes after them.", "values": {"electron_mass_mₑ": 1.8, "electron_masses_by_direction_mₑ": {"in the ab plane": 2.8, "along c": 1.0}, "electron_density_of_states_mass_mₑ": 1.5, "effective_density_of_conduction_states_at_300_K_per_cm3": 4.7e+19, "distance_to_the_next_conduction_band_of_its_spin_eV": 0.04, "hole_mass_mₑ": 7.3, "hole_masses_by_direction_mₑ": {"in the ab plane": 15, "along c": 3.6}, "hole_density_of_states_mass_mₑ": 11, "effective_density_of_valence_states_at_300_K_per_cm3": 8.7e+20, "distance_to_the_next_valence_band_of_its_spin_eV": 0.0}, "structure": {"cell": {"a": 7.138, "c": 8.384}, "sites": [["Ag", "4a", 0, 0.1888, 0], ["Ag", "4a", 0, 0.743, 0], ["Ag", "4b", 0.5, 0.7996, 0], ["Ru", "4b", 0.5, 0.2844, 0], ["O", "8d", 0.0967, 0.3077, 0.7369], ["O", "8d", 0.3063, 0.486, 0.9829]], "relaxed_in": "r²SCAN", "starting_structure": "a measured one from the Crystallography Open Database"}, "ground_state": {"method": "r²SCAN", "program": "dft", "energy_above_hull_meV_per_atom": 16, "magnetic_order": "antiferromagnetic"}, "notes_on_the_results": {"notes": ["The gap of these bands, 0.64 eV, is well under HSE06's, 1.56, so their edges may be other states than the real ones, or have other shapes.", "The magnetic cell is twice as large as the crystal's primitive cell. That folds the bands, so the next band can be the same one, brought from another wavevector.", "The remaining notes are on the crystal's structure and ground state.", "Without a U, the gap in r²SCAN of a compound with moments on an open d shell can be several times too narrow.", "The ground state leaves out spin–orbit coupling, which is strong on Ru, and can change or remove the moments, and with them the order and any gap."]}, "run_times": {"this_property": ["r²SCAN single point with band energies, 12 runs (64 atoms, 48 k-points, spin-polarised): from 2.2 min (bands at 6 k-points) to 9.9 min (bands at 108 k-points) on 16 vCPUs (AMD EPYC), summing to 81 min.", "BoltzTraP2, band interpolation and Boltzmann transport (64 atoms, 34 bands, 262 irreducible k-points): 8 s on 4 vCPUs (AMD EPYC).", "Together these used 22 vCPU-hours."]}}